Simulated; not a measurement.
{"material": "ZrO2 with uncompensated vacancies on 1.56% of the O sites, as a (001) film at -2% biaxial strain", "wanted": "its permittivity, stiffness and piezoelectric constants", "series": ["ZrO2 with n uncompensated anion vacancies, in a cell of 32 formula units, as a (001) film at -2% strain: the number n changes", "Fluorite oxides with 1 uncompensated anion vacancy, in a cell of 32 formula units, as a (001) film at -2% strain: the host changes", "ZrO2 with 1 uncompensated anion vacancy, in a cell of 32 formula units, as a (001) film: the strain changes"], "method": "Plane-wave PAW DFT in our DFT code, at 0 K, in a neutral periodic cell of 32 formula units, Zr32O63, with a smooth cutoff centred at 570 eV (510 in HSE06). Structures were searched with the learned potential PET-MAD, and relaxed on the forces of r²SCAN+rVV10. Vacancies and guest anions are on the lowest sites that a search of each stress-free phase found. The search for the tetragonal phase leans against forms in which Hf and Zr lose their eighth bond, so such a form can lie lower. The film is a bulk cell with no surfaces, whose plane is held at this strain from the same composition's stress-free polar phase (positive is tensile). It can stretch and shear out of that plane. The other phases are clamped to that plane, each in the lowest of the orientations that fit it best. One that wasn't found may last in an orientation that fits less well. Values in r²SCAN, PBEsol and LDA are each relaxed again in that functional, on its own lattice. Gaps are between the last filled and the first empty level on four k-points that include Γ, after a search for lower electronic states, and HSE06's are on the r²SCAN+rVV10 structures. Optical permittivities and Born charges are by perturbation theory, on k-points that our DFT code refines. The ions' harmonic response, the stiffness and the Berry phases are by finite differences on the k-point (¼, ¼, ¼).", "definitions": "Permittivities are relative and at fixed strain, stiffnesses are at fixed field, and piezoelectric constants are the proper ones. All are those of one domain, with no part from moving walls, hopping defects or a change of phase. Axes 1, 2 and 3 are x, y and z, which lie along or near each cell's a, b and c. In the polar phase a is the long axis, and c points along the polarisation as counted from the fluorite structure. The tetragonal phase has a cell like the fluorite's, and its fourfold axis is that of its largest shift, which is usually a. d33f is along the normal of the film, with the plane across it clamped. A mean is a third of the trace. Stiffnesses are the slopes of the stress in the strained state, and C13 is that of σ3. The effective polar frequency is that at which one vibration with all the Born charges' strength would give the ions' part of the permittivity. The shifts are means along axis 3, for a field or a strain along it, and linearity is tested only there. Coordinations are Hoppe's effective ones.", "known_errors": ["Mean errors of r²SCAN+rVV10 against measurements at room temperature, with marks that were set beforehand: monoclinic and polar fluorites' static permittivity, 17% on 4 values (mark 25%); bulk yttria-stabilised zirconia's static permittivity, 21% on 4 values (mark 20%) and 44% on 1 change with doping, which misses; doped tetragonal and cubic films' static permittivity, 41% on 6 values (mark 25%), which misses; yttria-stabilised zirconia's optical permittivity, 9% on 1 value (mark 10%).", "For HfO2 and its alloys alone, the sizes were off by these amounts: static permittivity −31 to +145% (8 values).", "For ZrO2 and its alloys alone, the sizes were off by these amounts: static permittivity −11 to +27% (6 values); optical permittivity +9% (1 value).", "Laboratories differ by up to about half on these permittivities. Stiffnesses, piezoelectric constants, strained films and uncompensated vacancies weren't checked against measurements.", "Against denser k-meshes, in one or two doped cells, the semilocal permittivities, stiffnesses and e33 moved by 0.2% at most, and the shears' e by under 2%, but the one k-point splits tetragonal HfO2's two equal principal values by up to 6%.", "In 16 polar cells VASP, along our DFT code's patterns of shifts, differed on average by 2.9% in the ions' part of ε33, 3.7% in e33 and 0.6% in C33.", "In 3 doped hafnias, the standard deviation between two or three quasi-random arrangements was 0 to 2% in the monoclinic phase's mean static permittivity, 1 to 5% in the polar one's, 18 to 39% in the tetragonal one's and 7 to 43% in e33.", "In 5 doped zirconias, the standard deviation between two or three quasi-random arrangements was 0 to 1% in the monoclinic phase's mean static permittivity, 1 to 10% in the polar one's, 2 to 7% in the tetragonal one's and 3 to 32% in e33."], "phases": {"polar orthorhombic (Pca2₁)": {"mean_static_permittivity": {"r²SCAN+rVV10": 23.5, "r²SCAN": 24.1, "PBEsol": 24.7, "LDA": 23.3}, "static_permittivity_normal_to_the_film": {"r²SCAN+rVV10": 26.0, "r²SCAN": 26.6, "PBEsol": 26.6, "LDA": 25.1}, "static_permittivity_11_22_33": {"r²SCAN+rVV10": [20.3, 24.3, 26.0], "r²SCAN": [20.7, 25.0, 26.6], "PBEsol": [21.4, 26.1, 26.6], "LDA": [20.2, 24.6, 25.1]}, "mean_optical_permittivity": {"r²SCAN+rVV10": 5.28, "r²SCAN": 5.26, "PBEsol": 5.78, "LDA": 5.77}, "e33_C_per_m2": {"r²SCAN+rVV10": -1.22, "r²SCAN": -0.98, "PBEsol": -1.12, "LDA": -1.43}, "e31_C_per_m2": {"r²SCAN+rVV10": -0.88, "r²SCAN": -0.98, "PBEsol": -0.78, "LDA": -0.63}, "e32_C_per_m2": {"r²SCAN+rVV10": -1.98, "r²SCAN": -1.91, "PBEsol": -1.85, "LDA": -1.84}, "e15_C_per_m2": {"r²SCAN+rVV10": -0.06, "r²SCAN": -0.08, "PBEsol": -0.05, "LDA": -0.01}, "e24_C_per_m2": {"r²SCAN+rVV10": 0.84, "r²SCAN": 0.85, "PBEsol": 0.9, "LDA": 0.9}, "d33f_pm_per_V": {"r²SCAN+rVV10": -3.13, "r²SCAN": -2.48, "PBEsol": -2.98, "LDA": -3.67}, "C11_C22_C33_GPa": {"r²SCAN+rVV10": [440, 385, 388], "r²SCAN": [429, 388, 394], "PBEsol": [425, 373, 377], "LDA": [452, 389, 389]}, "C23_C13_C12_GPa": {"r²SCAN+rVV10": [141, 136, 197], "r²SCAN": [142, 131, 190], "PBEsol": [140, 137, 194], "LDA": [147, 151, 212]}, "C44_C55_C66_GPa": {"r²SCAN+rVV10": [91, 101, 146], "r²SCAN": [89, 97, 142], "PBEsol": [84, 95, 139], "LDA": [89, 103, 148]}, "gap_eV": {"r²SCAN+rVV10": 1.76, "r²SCAN": 1.74, "PBEsol": 1.4, "LDA": 1.36, "HSE06": 2.39}, "lattice_constants_A": {"r²SCAN+rVV10": [5.165, 4.96, 5.145], "r²SCAN": [5.178, 4.971, 5.158], "PBEsol": [5.15, 4.95, 5.134], "LDA": [5.108, 4.916, 5.097]}, "what_explains_them_in_r²SCAN+rVV10": {"volume_per_cation_site_A3": 32.95, "density_g_per_cm3": 6.185, "by_element": {"Zr": {"coordination": 6.7, "bond_A": 2.129, "bader_charge_e": 2.65, "mean_born_charge_e": 5.34, "shift_against_O_pm_per_MV_per_cm": 0.84, "shift_against_O_pm_per_percent_of_strain": -1.02}, "O": {"coordination": 3.4, "bond_A": 2.127, "bader_charge_e": -1.34, "mean_born_charge_e": -2.71}}, "mean_stress_in_the_plane_GPa": -9.7, "anions'_mean_polar_shift_A": 0.313, "vacancies'_and_guest_anions'_sites": [{"what": "anion vacancy", "bonded_sites": ["Zr", "Zr", "Zr", "Zr"]}], "effective_polar_frequency_per_cm": 327, "ions'_part_of_the_permittivity_33": {"linear": 20.8, "between fields of ±1 MV/cm": 20.8}, "with_the_ions_clamped": {"e33_C_per_m2": 0.7, "C33_GPa": 428}, "ions'_part_of_e33_C_per_m2": {"linear": -1.92, "between strains of ±0.5%": -1.92}}}, "tetragonal (P4₂/nmc)": {"orientation": "It has its fourfold axis in the film's plane.", "mean_static_permittivity": {"r²SCAN+rVV10": 39.2, "r²SCAN": 43.0, "PBEsol": 42.2, "LDA": 36.1}, "static_permittivity_normal_to_the_film": {"r²SCAN+rVV10": 53.4, "r²SCAN": 60.1, "PBEsol": 57.4, "LDA": 46.6}, "static_permittivity's_principal_values": {"r²SCAN+rVV10": [18.4, 45.7, 53.4], "r²SCAN": [18.3, 50.6, 60.1], "PBEsol": [19.8, 49.3, 57.4], "LDA": [20.2, 41.4, 46.6]}, "mean_optical_permittivity": {"r²SCAN+rVV10": 5.32, "r²SCAN": 5.3, "PBEsol": 5.86, "LDA": 5.88}, "gap_eV": {"r²SCAN+rVV10": 1.58, "r²SCAN": 1.59, "PBEsol": 1.17, "LDA": 1.05, "HSE06": 2.24}, "lattice_constants_A": {"r²SCAN+rVV10": [5.165, 4.96, 5.118], "r²SCAN": [5.178, 4.971, 5.13], "PBEsol": [5.15, 4.95, 5.104], "LDA": [5.108, 4.916, 5.062]}, "share_of_Hf_and_Zr_with_eight_bonds_of_those_that_vacancies_allow": {"r²SCAN+rVV10": 1.0, "r²SCAN": 1.0, "PBEsol": 1.0, "LDA": 1.0}, "what_explains_them_in_r²SCAN+rVV10": {"angles_deg": [89.9, 90.0, 90.0], "volume_per_cation_site_A3": 32.78, "density_g_per_cm3": 6.217, "by_element": {"Zr": {"coordination": 6.8, "bond_A": 2.149, "bader_charge_e": 2.66, "mean_born_charge_e": 5.43, "shift_against_O_pm_per_MV_per_cm": 1.77}, "O": {"coordination": 3.4, "bond_A": 2.149, "bader_charge_e": -1.35, "mean_born_charge_e": -2.76}}, "mean_stress_in_the_plane_GPa": -7.4, "anions'_mean_tetragonal_shift_along_a_b_c_A": [0.24, 0.0, 0.0], "vacancies'_and_guest_anions'_sites": [{"what": "anion vacancy", "bonded_sites": ["Zr", "Zr", "Zr", "Zr"]}], "effective_polar_frequency_per_cm": 241, "ions'_part_of_the_permittivity_33": {"linear": 47.8, "between fields of ±1 MV/cm": 47.8}}}, "monoclinic (P2₁/c)": {"orientation": "It has its long axis (when stress-free) along the film's normal and its twofold axis in the film's plane.", "mean_static_permittivity": {"r²SCAN+rVV10": 18.9, "r²SCAN": 19.2, "PBEsol": 19.7, "LDA": 18.7}, "static_permittivity_normal_to_the_film": {"r²SCAN+rVV10": 16.0, "r²SCAN": 16.1, "PBEsol": 16.4, "LDA": 15.7}, "static_permittivity's_principal_values": {"r²SCAN+rVV10": [15.7, 19.9, 21.1], "r²SCAN": [15.9, 20.3, 21.3], "PBEsol": [16.2, 20.8, 22.1], "LDA": [15.5, 19.6, 21.1]}, "mean_optical_permittivity": {"r²SCAN+rVV10": 5.12, "r²SCAN": 5.07, "PBEsol": 5.57, "LDA": 5.58}, "gap_eV": {"r²SCAN+rVV10": 1.57, "r²SCAN": 1.51, "PBEsol": 1.11, "LDA": 1.08, "HSE06": 2.21}, "lattice_constants_A": {"r²SCAN+rVV10": [5.165, 4.96, 5.347], "r²SCAN": [5.178, 4.971, 5.388], "PBEsol": [5.15, 4.95, 5.359], "LDA": [5.108, 4.916, 5.305]}, "what_explains_them_in_r²SCAN+rVV10": {"angles_deg": [97.8, 90.0, 90.0], "volume_per_cation_site_A3": 33.93, "density_g_per_cm3": 6.006, "by_element": {"Zr": {"coordination": 6.5, "bond_A": 2.122, "bader_charge_e": 2.64, "mean_born_charge_e": 5.27, "shift_against_O_pm_per_MV_per_cm": 0.44}, "O": {"coordination": 3.4, "bond_A": 2.122, "bader_charge_e": -1.34, "mean_born_charge_e": -2.68}}, "mean_stress_in_the_plane_GPa": -9.5, "vacancies'_and_guest_anions'_sites": [{"what": "anion vacancy", "bonded_sites": ["Zr", "Zr", "Zr", "Zr"]}], "effective_polar_frequency_per_cm": 371, "ions'_part_of_the_permittivity_33": {"linear": 11.1, "between fields of ±1 MV/cm": 11.2}}}}, "changes": {"from": "ZrO2 with uncompensated vacancies on 1.56% of the O sites, as a (001) film at 0% biaxial strain", "the polar phase's static permittivity normal to the film": {"r²SCAN+rVV10": -0.8, "r²SCAN": -1.0, "PBEsol": -0.8, "LDA": -0.4, "methods_agree_on_the_sign": "yes"}, "the polar phase's e33, in C/m²": {"r²SCAN+rVV10": 0.63, "r²SCAN": 0.67, "PBEsol": 0.62, "LDA": 0.56, "methods_agree_on_the_sign": "yes"}, "the polar phase's d33 with its plane clamped, in pm/V": {"r²SCAN+rVV10": 2.08, "r²SCAN": 2.07, "PBEsol": 2.08, "LDA": 2.01, "methods_agree_on_the_sign": "yes"}, "the tetragonal phase's static permittivity normal to the film, with its fourfold axis in the film's plane": {"r²SCAN+rVV10": -16.0, "r²SCAN": -20.2, "PBEsol": -19.7, "LDA": -12.8, "methods_agree_on_the_sign": "yes"}, "the monoclinic phase's static permittivity normal to the film, with its long axis (when stress-free) along the film's normal and its twofold axis in the film's plane": {"r²SCAN+rVV10": -0.4, "r²SCAN": -0.6, "PBEsol": -0.5, "LDA": -0.3, "methods_agree_on_the_sign": "yes"}}, "r²SCAN+rVV10_structure_of_the_polar_phase": {"cell_A": [[10.329, 0.0, 0.0], [0.0, 9.92, 0.0], [-0.001, 0.007, 10.289]], "fractional_positions": {"Zr": "0.9832 0.9916 0.9987; 0.9834 0.9901 0.5010; 0.0166 0.7582 0.7489; 0.0163 0.7596 0.2494; 0.9838 0.4903 0.0013; 0.9842 0.4898 0.4993; 0.0156 0.2586 0.7506; 0.0159 0.2590 0.2498; 0.7645 0.9900 0.7525; 0.7659 0.9911 0.2495; 0.7366 0.7608 0.9980; 0.7335 0.7597 0.5009; 0.7659 0.4909 0.7499; 0.7660 0.4906 0.2503; 0.7336 0.2602 0.0003; 0.7340 0.2589 0.5005; 0.4841 0.9905 0.0000; 0.4844 0.9904 0.4999; 0.5161 0.7600 0.7497; 0.5167 0.7596 0.2491; 0.4842 0.4913 0.0004; 0.4842 0.4903 0.4998; 0.5163 0.2599 0.7504; 0.5156 0.2596 0.2501; 0.2655 0.9903 0.7496; 0.2659 0.9902 0.2500; 0.2334 0.7592 0.0002; 0.2342 0.7595 0.4995; 0.2663 0.4901 0.7498; 0.2660 0.4906 0.2501; 0.2339 0.2599 0.0005; 0.2341 0.2592 0.5000", "O": "0.8796 0.8529 0.6298; 0.8690 0.8523 0.3742; 0.8818 0.8517 0.1178; 0.9333 0.5919 0.8217; 0.8147 0.5871 0.5658; 0.9362 0.5868 0.3153; 0.8137 0.5870 0.0663; 0.8697 0.3533 0.8744; 0.8811 0.3534 0.6253; 0.8692 0.3525 0.3748; 0.8806 0.3535 0.1251; 0.9353 0.0834 0.8150; 0.8145 0.0864 0.5633; 0.9368 0.0858 0.3148; 0.8141 0.0889 0.0673; 0.6206 0.8973 0.8748; 0.6300 0.8970 0.6238; 0.6192 0.8968 0.3741; 0.6319 0.8970 0.1241; 0.6902 0.6676 0.8118; 0.5640 0.6627 0.5657; 0.6857 0.6626 0.3163; 0.5642 0.6648 0.0626; 0.6197 0.3995 0.8747; 0.6310 0.3971 0.6248; 0.6191 0.3963 0.3748; 0.6305 0.3974 0.1249; 0.6860 0.1652 0.8166; 0.5640 0.1631 0.5660; 0.6858 0.1623 0.3157; 0.5637 0.1632 0.0656; 0.3680 0.8538 0.8745; 0.3808 0.8527 0.6245; 0.3694 0.8528 0.3743; 0.3811 0.8533 0.1243; 0.4374 0.5871 0.8149; 0.3138 0.5866 0.5650; 0.4364 0.5870 0.3149; 0.3145 0.5875 0.0659; 0.3693 0.3532 0.8747; 0.3811 0.3529 0.6244; 0.3690 0.3532 0.3747; 0.3808 0.3533 0.1248; 0.4360 0.0869 0.8153; 0.3142 0.0869 0.5664; 0.4359 0.0872 0.3160; 0.3141 0.0872 0.0657; 0.1136 0.8934 0.8745; 0.1312 0.8969 0.6242; 0.1190 0.8970 0.3746; 0.1312 0.8973 0.1244; 0.1872 0.6619 0.8158; 0.0634 0.6630 0.5644; 0.1857 0.6632 0.3155; 0.0653 0.6618 0.0675; 0.1187 0.3969 0.8744; 0.1307 0.3962 0.6250; 0.1192 0.3966 0.3747; 0.1312 0.3973 0.1252; 0.1849 0.1613 0.8168; 0.0642 0.1623 0.5662; 0.1861 0.1629 0.3155; 0.0632 0.1655 0.0646"}}, "run_times": ["one phase's search with PET-MAD, and its r²SCAN+rVV10 relaxations in our DFT code, 3 runs (96 atoms): 53 to 91 s each on 4 vCPUs (AMD EPYC).", "r²SCAN+rVV10 single points in our DFT code with a vacancy on each distinct site, and relaxations with steps from PET-MAD, 3 runs (95 atoms): 290 to 429 s each on 4 vCPUs (AMD EPYC).", "one phase's r²SCAN+rVV10 relaxations in our DFT code as a clamped film, with starts and steps from PET-MAD, 3 runs (95 atoms): 487 to 1,310 s each on 8 vCPUs (AMD EPYC, Intel Xeon).", "r²SCAN+rVV10 relaxations and responses to fields and strains, for 3 phases, in our DFT code (95 atoms): 4,322 s on 16 vCPUs (Intel Xeon).", "the phases relaxed again in r²SCAN, in our DFT code, with steps from PET-MAD (95 atoms): 594 s on 8 vCPUs (Intel Xeon).", "r²SCAN relaxations and responses to fields and strains, for 3 phases, in our DFT code (95 atoms): 89 s on one H100.", "the phases relaxed again in PBEsol, in our DFT code, with steps from PET-MAD (95 atoms): 335 s on 8 vCPUs (Intel Xeon).", "PBEsol relaxations and responses to fields and strains, for 3 phases, in our DFT code (95 atoms): 2,701 s on 16 vCPUs (Intel Xeon).", "the phases relaxed again in LDA, in our DFT code, with steps from PET-MAD (95 atoms): 226 s on 8 vCPUs (AMD EPYC).", "LDA relaxations and responses to fields and strains, for 3 phases, in our DFT code (95 atoms): 65 s on one H100.", "HSE06 single points in our DFT code, with a search for lower electronic states (95 atoms): 793 s on 16 vCPUs (AMD EPYC)."]}